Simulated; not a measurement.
{"formula": "InP", "space_group": "F-43m", "property": "point defect", "of": {"defect": "Cd on In's site"}, "method": {"name": "DD-RSH-CAM supercell at one k-point, with the atoms relaxed from where r²SCAN+rVV10 left them after a search in PBEsol, and corrected for its size, with r²SCAN+rVV10's changes of energy in a larger supercell of 128 atoms", "program": "VASP 6.6.1, with our DFT code for the band gap and the permittivities, and pydefect 0.10.1 for the correction", "known_error": "Four deep acceptors' levels were 0.4 to 1.2 eV deeper than measured; those tests had no larger supercell and no relaxation in the hybrid. This method failed a later check on impurities of many sorts, though it would have passed without the cases in Ge. It missed 6 of 24 measured levels, and we allowed at most a fifth. With each missed one put at a band edge, it was off by 19% of the gap on average, and a guess of mid-gap by 28%. That leaves out 82 more, which it hadn't settled or hadn't been run for. Of the 17 in hosts other than Ge it missed 3, and was off by 14%, against that guess's 25%."}, "notes": ["Charges from +1 to −1 were calculated, in a supercell of 54 atoms whose images lie 12.5 Å apart. There, at one mean-value k-point, away from Γ, VASP relaxed eight defect structures with PBEsol, and then, with r²SCAN+rVV10, the best at each charge that the defect held. A relaxation stops, often at its first step in the second functional, once it is predicted to gain under 4 meV more in the first or 8 meV in the second, and that gain is counted. One that runs out of steps may have up to 50 meV left. The size correction (after Kumagai and Oba) uses a static permittivity of 12.5.", "Only the nearest neighbours are listed, so longer bonds may be left out.", "A shallow level's depth isn't the hybrid's own, since the model takes its mass and permittivity from the study in r²SCAN."], "caution": "Some of these results are doubtful; see the notes after them.", "values": {"host_band_gap_eV": 1.46, "stable_charges": [0, -1], "transition_levels": [{"charges": "0/-1", "above_valence_band_eV": 0.04, "below_conduction_band_eV": 1.41, "kind": "shallow acceptor"}]}, "measured": ["Measured on InP (F-43m): defect level above the valence band 0.057 eV (for Cd, acceptor).", "Measured on InP (F-43m): defect level above the valence band 56 meV (for Cd, shallow acceptor).", "Measured on InP (F-43m): defect level above the valence band 56.3 meV (for Cd, acceptor, In site, free-to-bound luminescence)."], "structure": {"cell": {"a": 5.886}, "sites": [["In", "4a", 0, 0, 0], ["P", "4c", 0.25, 0.25, 0.25]], "relaxed_in": "r²SCAN+rVV10", "starting_structure": "a measured one from the Crystallography Open Database"}, "ground_state": {"method": "r²SCAN+rVV10", "program": "our DFT code", "energy_above_hull_meV_per_atom": 0, "magnetic_order": "none"}, "notes_on_the_results": {"notes": ["VASP then relaxed the perfect cell and three of the defect's structures in DD-RSH-CAM, on the same lattice but without dispersion forces. The perfect cell's atoms hardly moved. The valence-band top is the perfect cell's highest level, moved by r²SCAN's step from its k-point to the true top, and the gap of 1.5 eV is DD-RSH-CAM's by our DFT code. DD-RSH-CAM's share of exact exchange falls from 100% at short range to 10% at long range, which is the inverse of the crystal's electronic permittivity, and is half way between at 0.4 Å.", "With r²SCAN+rVV10, VASP also relaxed the states that are stable or nearly so in a larger supercell, of 128 atoms whose images lie 16.6 Å apart, and corrected them likewise. That changed their energies by 0.00 eV at −1. DD-RSH-CAM wasn't run in that cell, and its energies at those charges are given the same changes.", "As the Fermi level rises through the gap, the defect's charge goes from 0 to −1. (0/−1) is shallow: no deeper state of its hole was found, and a hydrogen-like model with a calculated band mass of 0.52 free-electron masses binds it by roughly 0.045 eV. No positive state was found to be stable in the gap (though the crossing (+1/−1) lies only 0.37 eV inside the valence band).", "Counting from the valence-band top, the study from r²SCAN+rVV10's energies, in HSE06's gap of 1.4 eV, has (0/−1) shallow, about 0.045 eV from the valence-band top by a hydrogen-like model.", "At a charge of −1, it has 4 P at 2.55 Å, where In had 4 P at 2.55 Å.", "At a charge of +1 it can rearrange, but the best such structure that was found misses being stable by 0.78 eV where it comes nearest: it has 4 P at 2.46 to 2.64 Å, where In had 4 P at 2.55 Å, and lies 0.7 Å off the site, and 2 P atoms have moved 1.0 Å off their sites.", "In DD-RSH-CAM some of the charge is in a band at a charge of 0, so that state is left out.", "The defect's own relaxation in DD-RSH-CAM gained 0.02 eV at +1 and 0.00 eV at −1.", "These further numbers aren't settled. A state at a charge of 0 isn't counted, since some of the charge is in a band. If it is counted, then by DD-RSH-CAM's own states, at +1, 0 and −1, (0/−1) lies 0.33 eV above the valence-band top. The energy of so spread a hole depends on the cell. At its one k-point, the perfect crystal's highest filled level lies 0.09 eV below the valence-band top, and the hole gains up to 0.17 eV by exchange with itself.", "The remaining notes are on the crystal's structure and ground state.", "At its size, the gap in r²SCAN+rVV10 is typically 20 to 40% too narrow, by our tests, and can be under half the real one."]}, "run_times": {"this_property": ["Our DFT code, r²SCAN DFPT permittivity and Born charges with their ground state (2 atoms, 432 k-points, 2,000-point k-mesh for the density and further k-points of its own for the field's response): 9 s on 4 vCPUs (Intel Xeon).", "Our DFT code, RPA@r²SCAN dielectric matrix at one q-point with its ground state (2 atoms, 2×2×2 k-mesh, 458 empty bands, 150 eV screening cutoff): 2 s on 4 vCPUs (AMD EPYC).", "Our DFT code, DD-RSH-CAM single point (2 atoms, 7×7×7 k-mesh): 8 s on 16 vCPUs (AMD EPYC).", "Our DFT code, DD-RSH-CAM's screened stand-in single point with band energies (2 atoms, 7×7×7 k-mesh, bands at 2 k-points): 17 s on 16 vCPUs (AMD EPYC).", "Our DFT code, r²SCAN single point, 2 runs (2 atoms): 2 s (6×6×6 k-mesh) and 3 s (9×9×9 k-mesh) on 4 vCPUs (Intel Xeon).", "Our DFT code, r²SCAN single point with band energies, 3 runs (2 atoms): from 4 s (7×7×7 k-mesh, bands at 4 k-points) to 7 s (6×6×6 k-mesh, bands at 45 k-points) on 4 vCPUs, summing to 17 s.", "Our DFT code, HSE06 single point with band energies (2 atoms, 7×7×7 k-mesh, bands at 2 k-points): 11 s on 16 vCPUs (AMD EPYC).", "Our DFT code, r²SCAN DFPT Γ-point phonons, permittivity and Born charges with their ground state (2 atoms, 432 k-points, 2,000-point k-mesh for the density and further k-points of its own for the field's response): 14 s on 4 vCPUs (AMD EPYC).", "pydefect, finite-size charge corrections, 10 runs: 2 to 3 s each on 4 vCPUs (Intel Xeon), summing to 21 s.", "Its runs, timed or not, include those on the perfect crystal, and the semilocal search for the defect's structures."]}}